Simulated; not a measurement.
{"formula": "Li2Zr(PO4)2", "space_group": "P-3", "property": "effective masses", "method": {"name": "r²SCAN without spin–orbit coupling or phonons, as the bare bands' conductivity masses, averaged over each edge's carriers at 300 K", "program": "The DFT code and BoltzTraP2 26.3.1"}, "notes": ["A carrier's mass is the harmonic mean over directions.", "The distance to the next band is the least at one k-point, among the states within 0.1 eV of the edge.", "Values are capped at 50 mₑ. A heavier mass is only rough, and the interpolation's noise can make it far too light.", "Coordinates of k are in the reciprocal axes of the conventional cell.", "The remaining notes are on the crystal's structure and ground state.", "The gap in r²SCAN is typically 20 to 30% too narrow, by our tests."], "caution": "Some of these results are doubtful; see the notes after them.", "values": {"electron_mass_mₑ": 8.4, "electron_masses_by_direction_mₑ": {"in the ab plane": 5.8, "along c": "over 50"}, "electron_density_of_states_mass_mₑ": 22, "effective_density_of_conduction_states_at_300_K_per_cm3": 2.5e+21, "conduction_bottom_at": "M", "distance_to_the_next_conduction_band_eV": 0.0, "hole_mass_mₑ": 6.4, "hole_masses_by_direction_mₑ": {"in the ab plane": 7.6, "along c": 5.0}, "hole_density_of_states_mass_mₑ": 8.7, "effective_density_of_valence_states_at_300_K_per_cm3": 6.5e+20, "valence_top_at": "near k = (0.33, 0.33, 0.12)", "distance_to_the_next_valence_band_eV": 0.0}, "structure": {"cell": {"a": 4.99, "c": 7.246}, "sites": [["Li", "2d", "1/3", "2/3", 0.2995], ["Zr", "1a", 0, 0, 0], ["P", "2d", "1/3", "2/3", 0.7509], ["O", "2d", "1/3", "2/3", 0.5478], ["O", "6g", 0.0527, 0.3668, 0.8322]], "relaxed_in": "r²SCAN", "starting_structure": "a calculated one from the Open Quantum Materials Database"}, "ground_state": {"method": "r²SCAN", "program": "dft", "energy_above_hull_meV_per_atom": 60, "magnetic_order": "none"}, "notes_on_the_results": {"notes": ["Electrons, whose edge lies at M: 5.76 mₑ in the ab plane and 91 along c, with a harmonic mean of 8.38. Their density-of-states mass, with all bands and valleys, is 21.6 mₑ. At the edge's own wavevector, the next band lies 0.25 eV higher. Among the states within 0.1 eV of the edge, that vertical distance falls to zero."], "on_the_method": {"known_error": "We have no test on bands as narrow as its electrons' and holes', whose masses depend strongly on the functional, and whose real carriers often hop as small polarons."}}, "run_times": {"this_property": ["r²SCAN single point with band energies, 3 runs (13 atoms, 72 k-points): from 8 s (bands at 2 k-points) to 23 s (bands at 68 k-points) on 4 vCPUs (Intel Xeon), summing to 46 s.", "r²SCAN single point with band energies, 3 runs (13 atoms, 72 k-points): from 5 s to 12 s (both of those: bands at 320 k-points) on 16 vCPUs, summing to 25 s.", "BoltzTraP2, band interpolation and Boltzmann transport (13 atoms, 6 bands, 382 irreducible k-points): 11 s on 4 vCPUs (Intel Xeon).", "Together these used 10 vCPU-minutes."]}}